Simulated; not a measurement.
{"formula": "CsMnSn2Cl8", "space_group": "P-1", "property": "effective masses", "method": {"name": "r²SCAN+U+rVV10 without spin–orbit coupling or phonons, as the bare bands' conductivity masses, averaged over each edge's carriers at 300 K", "program": "The DFT code and BoltzTraP2 26.3.1"}, "notes": ["A carrier's mass is the harmonic mean over directions.", "The distance to the next band is the least at one k-point, among the states within 0.1 eV of the edge.", "A density-of-states mass is that of one band with both spins which would hold as many carriers.", "The moments are held in their order, which a real crystal may have lost at 300 K. Another order, even of nearly the same energy, can halve or double a heavy mass.", "These masses can depend strongly on the U, and with the same U two codes differed by a quarter in one of our tests. Real carriers in such a crystal may hop as small polarons, which are left out.", "Coordinates of k are in the reciprocal axes of the conventional cell.", "The remaining notes are on the crystal's structure and ground state.", "In our tests on five chlorides and bromides, the gap in r²SCAN with a U was up to 1.5 eV too narrow.", "r²SCAN+U+rVV10 can choose the wrong magnetic order, or give one to a crystal that really has none."], "caution": "Some of these results are doubtful; see the notes after them.", "values": {"electron_mass_mₑ": 8.9, "electron_masses_by_direction_mₑ": {"at 11° from [10−1]": 5.5, "at 20° from [110]": 7.5, "at 11° from [1−11]": 41}, "electron_density_of_states_mass_mₑ": 4.4, "effective_density_of_conduction_states_at_300_K_per_cm3": 2.3e+20, "conduction_bottom_at": "zone-boundary point k = (0.5, 0, 0.5)", "distance_to_the_next_conduction_band_of_its_spin_eV": 2.82, "distance_to_the_conduction_bottom_of_the_other_spin_eV": 2.15, "hole_mass_mₑ": 2.6, "hole_masses_by_direction_mₑ": {"at 19° from the normal to the bc plane": 1.6, "at 11° from [1−11]": 2.8, "at 22° from [011]": 6.6}, "hole_density_of_states_mass_mₑ": 3.4, "effective_density_of_valence_states_at_300_K_per_cm3": 1.6e+20, "valence_top_at": "near k = (0.31, −0.12, 0.22)", "distance_to_the_next_valence_band_of_its_spin_eV": 0.17, "distance_to_the_valence_top_of_the_other_spin_eV": 0.04}, "structure": {"cell": {"a": 5.843, "b": 7.14, "c": 8.686, "alpha": 78.99, "beta": 80.91, "gamma": 81.02}, "sites": [["Cs", "1a", 0, 0, 0], ["Mn", "1b", 0, 0, 0.5], ["Sn", "2i", 0.3776, 0.3918, 0.2471], ["Cl", "2i", 0.1907, 0.7078, 0.717], ["Cl", "2i", 0.0983, 0.2373, 0.6087], ["Cl", "2i", 0.3413, 1.0023, 0.3272], ["Cl", "2i", 0.4423, 0.2855, -0.027]], "relaxed_in": "r²SCAN+U+rVV10 (U = 1.7 eV on Mn)", "starting_structure": "a calculated one from the Alexandria database"}, "ground_state": {"method": "r²SCAN+U+rVV10", "program": "dft", "energy_above_hull_meV_per_atom": 128, "magnetic_order": "ferromagnetic", "kind_of_order_is_decided_in_this_method": false}, "notes_on_the_results": {"notes": ["The gap of these bands, 0.95 eV, is well under HSE06's, 1.81, but HSE06 can overstate the gaps of such compounds, so either may be the nearer.", "The remaining notes are on the crystal's structure and ground state.", "The crystal's relaxation moved far from the starting structure.", "The magnetic order is undecided, since the lowest states are too close to rank with confidence.", "The gap depends on the order: in r²SCAN+U+rVV10 and on the same k-points, another state, with opposed spins and no net moment, has a gap that is 0.07 eV wider."], "on_the_method": {"known_error": "We have no test on magnets or on bands as narrow as its electrons', whose masses depend strongly on the functional and the U, and whose real carriers often hop as small polarons."}}, "run_times": {"this_property": ["r²SCAN+U+rVV10 single point with band energies, 6 runs (12 atoms, 140 k-points, spin-polarised): from 19 s (bands at 265 k-points) to 74 s (bands at 320 k-points) on 16 vCPUs, summing to 4.6 min.", "BoltzTraP2, band interpolation and Boltzmann transport (12 atoms, 5 bands, 589 irreducible k-points): 6 s on 4 vCPUs (Intel Xeon).", "Together these used 74 vCPU-minutes."]}}